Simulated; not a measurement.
{"material": "amorphous Zr₀.₇Nb₀.₃O₁.₃₁N₀.₅₆ on 4H-SiC", "family": "amorphous insulators on GaN and silicon carbide", "design": {"channel": "4H-SiC", "host": "Zr", "guest": "Nb", "share": 0.3, "nitrogen": 0.3}, "what": "one cell of amorphous Zr₀.₇Nb₀.₃O₁.₃₁N₀.₅₆", "formula": "Nb11Zr26N21O48", "method": "Quenched from the melt with the learned potential PET-MAD, which also gave the vibrations, and relaxed with its cell in r²SCAN (our DFT code). The gap with vibrations is from one snapshot, so its difference from the gap at rest is noisy. A gap is at Γ. It passes over one filled level for every 20 anions, and up to as many empty ones that are spread over fewer than ten atoms. The optical permittivity is from r²SCAN in VASP.", "check_against_measurements": {"summary": "Barriers for holes were compared with 18 photoemission values from three groups, mostly of simple oxides on GaN. A change of insulator within one group's values was 0.63 eV off, against 1.03 eV for predicting no change, but among the metal oxides alone it was hardly better than predicting no change. Barriers for electrons failed the same check (1.6 eV off, no better than no change), and oxynitrides, the interface's own dipole and the other properties are unchecked.", "properties": {"barrier for holes": {"bar": "missed, with an error in a change of 0.63 eV, where 0.5 was allowed and predicting no change gives 1.03", "least_change_taken_as_resolved": "0.65 eV"}}, "failed": {"barrier for electrons": "an error in a change of 1.63 eV, against a bar of 0.50 and 1.60 for predicting no change"}}, "known_limit": "Against 12 measured cases on GaN and SiC, ten of this method's conduction edges were within about 0.8 eV, as often high as low. MgO's was about 3 eV too low, and that of an oxide of Al and Ti 1.5 eV too high. So a change in the barrier for electrons between insulators was no better than predicting none.", "caveats": ["By our own rule, a cell is partly crystallised if its cations' strongest Bragg peak is over half a perfect crystal's. Glassy ones have 0.15 to 0.4 of it, and some lie between.", "The hybrid's gaps of these glasses can miss those of real films by about 2 eV either way. Silica's is 9.9 eV against a measured 8.9 (Afanas'ev and Stesmans, 2000), and MgO's barriers on GaN are 2.3 eV for holes and 0.1 for electrons, against a measured 1.2 and 2.8 (Supardan and colleagues, 2019)."], "quench_ps": 14.1, "partly_crystallised": false, "density_g_cm3": 5.381, "optical_permittivity_zz": 5.949, "gap_ev": {"r2scan": 2.634, "hse06": 3.46, "dielectric_dependent_pbe0": 3.58, "dielectric_dependent_pbe0_with_vibrations": 3.39}, "cations": {"Nb": {"anions_around": 5.636, "median_bond_angstrom": 2.058}, "Zr": {"anions_around": 6.385, "median_bond_angstrom": 2.155}}, "largest_force_left_ev_angstrom": 0.05, "structure_from_learned_potential": {"lattice_angstrom": [[11.132, 0.0, 0.0], [0.0, 11.132, 0.0], [0.0, 0.0, 11.132]], "sites_fractional": [["O", 0.4393, 0.2866, 0.1574], ["Nb", 0.9742, 0.8122, 0.6985], ["Zr", 0.9998, 0.0615, 0.4163], ["Zr", 0.5273, 0.4923, 0.7714], ["Nb", 0.9723, 0.8849, 0.9676], ["Nb", 0.4027, 0.6009, 0.5235], ["O", 0.4142, 0.0935, 0.2894], ["O", 0.2217, 0.299, 0.2848], ["O", 0.7693, 0.1055, 0.9287], ["N", 0.28, 0.1992, 0.5608], ["O", 0.6383, 0.7649, 0.6188], ["O", 0.165, 0.5883, 0.8294], ["O", 0.5891, 0.8788, 0.2854], ["Zr", 0.2745, 0.1548, 0.1959], ["N", 0.969, 0.982, 0.1402], ["Zr", 0.6476, 0.9845, 0.9921], ["Nb", 0.3807, 0.0431, 0.9297], ["Zr", 0.4291, 0.0967, 0.4947], ["Nb", 0.9227, 0.3207, 0.6726], ["Zr", 0.8611, 0.7855, 0.4011], ["O", 0.9054, 0.9637, 0.666], ["O", 0.8011, 0.8688, 0.002], ["O", 0.4699, 0.2896, 0.4627], ["N", 0.8473, 0.3279, 0.8125], ["N", 0.8993, 0.7624, 0.8362], ["Nb", 0.2033, 0.5602, 0.0107], ["Zr", 0.2294, 0.8327, 0.4792], ["N", 0.0481, 0.2459, 0.0982], ["O", 0.9985, 0.0607, 0.9336], ["Zr", 0.2495, 0.746, 0.7797], ["N", 0.0499, 0.7743, 0.0796], ["O", 0.138, 0.9714, 0.565], ["O", 0.8976, 0.1674, 0.2941], ["O", 0.2986, 0.1908, 0.0114], ["O", 0.6159, 0.5033, 0.2238], ["Zr", 0.7443, 0.6955, 0.9215], ["N", 0.8328, 0.5712, 0.0344], ["Zr", 0.1249, 0.1973, 0.9232], ["Zr", 0.0606, 0.58, 0.5105], ["N", 0.272, 0.4914, 0.5924], ["O", 0.4426, 0.6493, 0.8257], ["O", 0.8047, 0.7451, 0.2321], ["N", 0.3755, 0.4809, 0.3621], ["Zr", 0.9491, 0.6391, 0.1695], ["Zr", 0.3944, 0.36, 0.9914], ["O", 0.0888, 0.4204, 0.4197], ["N", 0.235, 0.0842, 0.8132], ["O", 0.2684, 0.7215, 0.9779], ["N", 0.5488, 0.5249, 0.5815], ["Zr", 0.4167, 0.906, 0.2469], ["O", 0.4362, 0.0111, 0.6464], ["O", 0.0237, 0.4719, 0.6561], ["O", 0.1471, 0.0654, 0.3065], ["N", 0.1224, 0.5398, 0.1664], ["O", 0.6205, 0.6959, 0.0622], ["O", 0.6014, 0.3214, 0.7228], ["O", 0.4573, 0.6909, 0.3814], ["Zr", 0.1905, 0.4276, 0.7484], ["O", 0.2143, 0.6513, 0.4263], ["Zr", 0.0581, 0.3713, 0.2329], ["Zr", 0.4559, 0.7547, 0.9855], ["O", 0.6726, 0.2877, 0.3498], ["O", 0.1948, 0.3913, 0.9455], ["O", 0.6955, 0.5901, 0.776], ["Zr", 0.6143, 0.7037, 0.2553], ["N", 0.8212, 0.9767, 0.4336], ["O", 0.3748, 0.8782, 0.8421], ["N", 0.3517, 0.5192, 0.0778], ["O", 0.6553, 0.9903, 0.7134], ["O", 0.71, 0.6627, 0.42], ["O", 0.0211, 0.1778, 0.5481], ["Nb", 0.7578, 0.448, 0.1299], ["Zr", 0.6867, 0.2626, 0.8855], ["Zr", 0.8887, 0.1463, 0.082], ["Zr", 0.5121, 0.8626, 0.707], ["O", 0.3695, 0.933, 0.4326], ["N", 0.4654, 0.9411, 0.0558], ["O", 0.0373, 0.8717, 0.3725], ["O", 0.6022, 0.8303, 0.8782], ["N", 0.5233, 0.1226, 0.9048], ["N", 0.7606, 0.2982, 0.063], ["O", 0.2358, 0.9879, 0.1119], ["O", 0.7866, 0.4461, 0.5742], ["N", 0.7913, 0.2059, 0.6017], ["Zr", 0.2664, 0.3595, 0.4602], ["Nb", 0.7606, 0.0398, 0.5987], ["Nb", 0.7243, 0.6225, 0.5911], ["Zr", 0.6509, 0.3209, 0.5484], ["N", 0.0872, 0.2645, 0.752], ["O", 0.7108, 0.0618, 0.1541], ["O", 0.6163, 0.0962, 0.4854], ["O", 0.4334, 0.7272, 0.1707], ["N", 0.8904, 0.7005, 0.5771], ["O", 0.1223, 0.7305, 0.6264], ["Zr", 0.7248, 0.1079, 0.3242], ["Nb", 0.1043, 0.9096, 0.1994], ["N", 0.3586, 0.7528, 0.6149], ["O", 0.252, 0.8109, 0.2804], ["Nb", 0.1671, 0.1219, 0.6582], ["O", 0.3717, 0.399, 0.807], ["Zr", 0.3084, 0.6216, 0.2609], ["Zr", 0.5106, 0.3673, 0.2952], ["O", 0.1028, 0.8574, 0.8241], ["O", 0.5679, 0.4075, 0.9431], ["O", 0.8904, 0.4552, 0.2367], ["O", 0.9773, 0.6447, 0.3575]]}, "structure_after_r2scan": {"lattice_angstrom": [[11.02, 0.095, -0.218], [0.095, 11.125, -0.201], [-0.218, -0.201, 11.224]], "sites_fractional": [["O", 0.4913, 0.2969, 0.1389], ["Nb", 0.9746, 0.8091, 0.7014], ["Zr", 0.989, 0.0554, 0.4232], ["Zr", 0.5305, 0.4905, 0.7712], ["Nb", 0.9742, 0.8829, 0.9675], ["Nb", 0.4094, 0.6036, 0.5212], ["O", 0.3944, 0.1054, 0.2878], ["O", 0.2366, 0.3147, 0.2773], ["O", 0.7728, 0.1039, 0.9296], ["N", 0.2771, 0.2151, 0.5708], ["O", 0.6366, 0.7628, 0.628], ["O", 0.1687, 0.5826, 0.8263], ["O", 0.5884, 0.8957, 0.2838], ["Zr", 0.2287, 0.1537, 0.1987], ["N", 0.9697, 0.9774, 0.1375], ["Zr", 0.6467, 0.9886, 0.9876], ["Nb", 0.378, 0.0488, 0.9358], ["Zr", 0.4213, 0.1032, 0.4933], ["Nb", 0.923, 0.3206, 0.6712], ["Zr", 0.8613, 0.775, 0.4066], ["O", 0.9071, 0.9604, 0.6645], ["O", 0.8009, 0.8684, 0.0016], ["O", 0.4665, 0.29, 0.4616], ["N", 0.8548, 0.3304, 0.8129], ["N", 0.895, 0.7646, 0.8329], ["Nb", 0.2035, 0.5612, 0.0088], ["Zr", 0.2337, 0.8345, 0.4792], ["N", 0.0572, 0.2382, 0.1171], ["O", 0.0013, 0.0609, 0.9414], ["Zr", 0.2551, 0.7373, 0.7769], ["N", 0.0503, 0.769, 0.0775], ["O", 0.1405, 0.9762, 0.5613], ["O", 0.8817, 0.1466, 0.2975], ["O", 0.2978, 0.1907, 0.0274], ["O", 0.6239, 0.5076, 0.2293], ["Zr", 0.7432, 0.702, 0.916], ["N", 0.8342, 0.5727, 0.019], ["Zr", 0.1198, 0.2009, 0.9238], ["Zr", 0.066, 0.5792, 0.512], ["N", 0.2808, 0.498, 0.5932], ["O", 0.4354, 0.6446, 0.8229], ["O", 0.8, 0.742, 0.2342], ["N", 0.385, 0.4863, 0.3649], ["Zr", 0.9404, 0.6356, 0.1639], ["Zr", 0.3992, 0.3564, 0.9954], ["O", 0.0924, 0.4177, 0.417], ["N", 0.231, 0.0889, 0.8205], ["O", 0.2701, 0.72, 0.9751], ["N", 0.5554, 0.5203, 0.5798], ["Zr", 0.4049, 0.9191, 0.2425], ["O", 0.4242, 0.0182, 0.6441], ["O", 0.032, 0.466, 0.6478], ["O", 0.1335, 0.0637, 0.317], ["N", 0.1239, 0.5457, 0.1628], ["O", 0.6191, 0.6863, 0.0589], ["O", 0.5991, 0.3201, 0.7223], ["O", 0.4617, 0.6944, 0.3806], ["Zr", 0.2008, 0.421, 0.7427], ["O", 0.2184, 0.6522, 0.4263], ["Zr", 0.0569, 0.3889, 0.2352], ["Zr", 0.4554, 0.7571, 0.9862], ["O", 0.6693, 0.2711, 0.3585], ["O", 0.1973, 0.3898, 0.9431], ["O", 0.697, 0.5874, 0.7721], ["Zr", 0.6105, 0.7104, 0.2565], ["N", 0.8129, 0.967, 0.437], ["O", 0.3711, 0.8788, 0.8392], ["N", 0.3542, 0.5194, 0.0803], ["O", 0.6539, 0.9901, 0.7168], ["O", 0.7054, 0.6687, 0.4239], ["O", 0.0154, 0.1767, 0.5564], ["Nb", 0.7327, 0.4594, 0.0933], ["Zr", 0.6988, 0.2612, 0.8797], ["Zr", 0.8864, 0.1441, 0.0932], ["Zr", 0.5046, 0.8721, 0.7072], ["O", 0.3694, 0.9375, 0.4276], ["N", 0.4675, 0.9435, 0.0525], ["O", 0.0325, 0.8664, 0.3706], ["O", 0.5976, 0.8292, 0.8782], ["N", 0.5179, 0.1272, 0.9058], ["N", 0.7734, 0.3029, 0.0564], ["O", 0.2368, 0.9735, 0.1274], ["O", 0.7893, 0.4386, 0.5773], ["N", 0.789, 0.1988, 0.6108], ["Zr", 0.2779, 0.3635, 0.4566], ["Nb", 0.755, 0.0352, 0.6011], ["Nb", 0.7224, 0.6221, 0.5938], ["Zr", 0.6505, 0.3164, 0.5499], ["N", 0.0904, 0.2662, 0.7529], ["O", 0.7093, 0.0626, 0.1461], ["O", 0.6081, 0.0886, 0.4902], ["O", 0.4333, 0.7363, 0.1705], ["N", 0.8935, 0.6918, 0.5781], ["O", 0.1262, 0.7331, 0.6255], ["Zr", 0.7075, 0.083, 0.3229], ["Nb", 0.0995, 0.8962, 0.204], ["N", 0.3636, 0.7588, 0.6112], ["O", 0.2517, 0.8082, 0.2842], ["Nb", 0.1711, 0.1265, 0.6586], ["O", 0.3813, 0.3934, 0.8144], ["Zr", 0.3147, 0.623, 0.2614], ["Zr", 0.5233, 0.3686, 0.2938], ["O", 0.1034, 0.8519, 0.8287], ["O", 0.5903, 0.4233, 0.947], ["O", 0.8842, 0.4628, 0.2122], ["O", 0.9782, 0.6362, 0.3578]]}, "run_times": ["r²SCAN and HSE06 on the channel's crystal in our DFT code (8 atoms): 8 s on 16 vCPUs (Intel Xeon).", "melt, quench and vibrations of the glass with PET-MAD, 6 runs (106 atoms): 2,060 to 2,138 s each on 4 vCPUs (AMD EPYC).", "r²SCAN relaxation of the glass in our DFT code, 6 runs (106 atoms): 208 to 1,317 s each on 16 vCPUs (AMD EPYC, Intel Xeon).", "levels of the glass in our DFT code, once with HSE06 and twice with dielectric-dependent PBE0, 6 runs (106 atoms): 224 to 548 s each on 16 vCPUs (AMD EPYC, Intel Xeon).", "melt and quench of the insulator on the channel with PET-MAD, 10 runs (276 atoms): 1,220 to 1,739 s each on 16 vCPUs (AMD EPYC).", "r²SCAN relaxation of the stack in our DFT code, 10 runs (372 atoms): 211 to 527 s each on 16 vCPUs (AMD EPYC, Intel Xeon)."]}